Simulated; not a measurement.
{"formula": "Sc5AuSb2", "space_group": "Pbam", "property": "Mössbauer parameters", "of": {"nucleus": "197Au"}, "method": {"name": "r²SCAN", "program": "dft", "known_error": "Those of linear gold(I) were 11 to 38% too small, and those of square-planar gold(III) up to 1.9 mm/s off, most of all where the measured one is near zero. These runs use the DFT code's usual PAW data, as the ground state did."}, "notes": ["The hyperfine field rests on the calculated magnetic order, leaves out its orbital and dipolar parts, which can be as large, and isn't given as a value. It has hardly been tested at this nucleus, and may be several times off.", "Spin–orbit coupling is left out, which can move the gradients at and beside Au and Sb. In our tests it moved some heavy elements' by next to nothing, and Bi's in Bi₂Se₃ by over half.", "The gradients are those of the magnetic state, whose order, uneven filling of the orbitals or slight distortion can give a site a gradient or an asymmetry that the structure's symmetry forbids.", "The line was fitted to shifts from −1.47 to +2.45 mm/s, so one outside that range may be further off.", "The remaining notes are on the crystal's structure and ground state.", "r²SCAN can give a metal moments that are too large, or that the real one lacks, and can choose the wrong order."], "caution": "The crystal's structure or ground state is in some doubt; see the notes after the results.", "values": {"sites": {"Au": {"isomer_shift_mm_per_s": null, "quadrupole_splitting_mm_per_s": 1.72, "Vzz_1e21_V_per_m2": 15.9, "asymmetry": 0.37, "Vzz_axis": "at 78° to its shortest bond (to Sc)", "contact_hyperfine_field_T": null}}}, "structure": {"cell": {"a": 7.352, "b": 11.32, "c": 4.402}, "sites": [["Sc", "2a", 0, 0, 0], ["Sc", "4g", 0.1571, 0.2833, 0], ["Sc", "4h", 0.1913, 0.5668, 0.5], ["Au", "2c", 0, 0.5, 0], ["Sb", "4h", 0.0687, 0.8279, 0.5]], "relaxed_in": "r²SCAN", "starting_structure": "a calculated one from the Alexandria database"}, "ground_state": {"method": "r²SCAN", "program": "dft", "energy_above_hull_meV_per_atom": 71, "magnetic_order": "ferromagnetic", "kind_of_order_is_decided_in_this_method": false}, "notes_on_the_results": {"notes": ["The parameters are for atoms at rest. Velocities are for the γ ray of 77.3 keV. The splitting has the sign of eQVzz, for the ground level's tabulated quadrupole moment Q of +547 mb (Stone, IAEA, INDC(NDS)-0833, 2021).", "At Au the isomer shift comes out as +7.78 mm/s.", "At Au the calculation gives a contact hyperfine field of +9.3 T, counted as positive along the crystal's net spin moment.", "By Löwdin's projections in the DFT code, Au's d orbitals hold 9.49 electrons, and dxy + dx²−y² − (dxz + dyz)/2 − dz² is −0.04, with z along the axis of Vzz. These counts move charge from anions to cations, so they compare only between sites with like neighbours, and to about 0.03 electron. A positive imbalance makes Vzz more positive, but uneven p orbitals, which aren't counted, often outweigh it.", "The isomer shift is against a source in Pt, from the density at the nucleus by a straight line that is fitted to the measured shifts of 12 sites. It misses those by nearly a fifth of their range, so the shift isn't given as a value.", "The remaining notes are on the crystal's structure and ground state.", "The magnetic order is undecided, since the lowest states are too close to rank with confidence."]}, "run_times": {"this_property": ["r²SCAN single point with electric field gradients (16 atoms, 480 k-points, spin-polarised): 5.0 min on 16 vCPUs (Intel Xeon).", "r²SCAN single point with electric field gradients on a coarser k-mesh as a check (16 atoms, 240 k-points, spin-polarised): 3.0 min on 16 vCPUs (Intel Xeon).", "r²SCAN single point (16 atoms, 288 k-points, spin-polarised): 1.8 min on 16 vCPUs (Intel Xeon).", "Together these used 2.6 vCPU-hours."]}}